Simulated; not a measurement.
{"formula": "Rb3ScSi2O7", "space_group": "P6_3/mmc", "property": "refractive index and optical absorption", "method": {"name": "r²SCAN by independent particles, moved to HSE06's gap, without excitons, local fields, phonons or spin–orbit coupling", "program": "dft", "known_error": "In our tests on 54 crystals with direct gaps over 1.2 eV, it missed the refractive index measured below the gap by 3% on average, while Abbe numbers were about a quarter too high, and absorption near the edge was often only half the measured."}, "notes": ["The remaining notes are on the crystal's structure and ground state.", "The gap in r²SCAN is typically 20 to 30% too narrow, by our tests."], "values": {"refractive_index_at_long_wavelengths": 1.69, "electronic_permittivity": 2.85, "refractive_index_at_589_nm": 1.71, "refractive_index_at_589_nm_by_polarisation": {"across c": 1.71, "along c": 1.7}, "birefringence_at_long_wavelengths": 0.006, "birefringence_at_589_nm": 0.007, "abbe_number": 53, "onset_of_direct_absorption_at_1_per_μm_eV": 6.22, "onset_above_band_gap_eV": 0.74, "onset_of_direct_absorption_at_10_per_μm_eV": 6.46, "direct_absorption_at_589_nm_per_μm": 0, "efficiency_of_an_ideal_solar_cell_0.5_μm_thick_by_direct_absorption_percent": 0.0}, "structure": {"cell": {"a": 5.716, "c": 13.696}, "sites": [["Rb", "2b", 0, 0, 0.25], ["Rb", "4f", "1/3", "2/3", 0.6042], ["Sc", "2a", 0, 0, 0], ["Si", "4f", "1/3", "2/3", 0.1273], ["O", "2c", "1/3", "2/3", 0.25], ["O", "12k", 0.1772, 0.3544, 0.0903]], "relaxed_in": "r²SCAN", "starting_structure": "a guess, made by putting other elements into another crystal's structure, and relaxing or resizing it with learned potentials"}, "ground_state": {"method": "r²SCAN", "program": "dft", "energy_above_hull_meV_per_atom": 0, "magnetic_order": "none"}, "notes_on_the_results": {"notes": ["Every transition is moved up by 1.05 eV, which makes the least direct gap 5.48 eV, as in HSE06. That is also its band gap.", "The transition across r²SCAN's least direct gap, at Γ, is forbidden or nearly so: its Kane energy 2|p|²/m is under 0.01 eV. The first transition at that point whose mean Kane energy is 1 eV or more lies 1.03 eV higher.", "Direct absorption that is under 1 per μm, but can still matter in a thick piece, begins at the least direct gap of 5.48 eV.", "Some polarisation reaches 1 per μm at 6.20 eV, and at 6.29 eV all of them do, a spread of 0.09 eV. By axis, it is first reached at 6.20 eV across c and 6.29 eV along c.", "Up to 12 eV, the mean ε₂, smoothed by 0.1 eV, has peaks of 3.1 at 6.9 eV and 3.5 at 11.1 eV.", "The onsets share the error of HSE06's gap. In our tests on crystals other than halides to which it gave 4 to 6 eV, HSE06 missed 14 measured band gaps by 0.4 eV on average, nearly always too narrow, and 28 edges of absorption by as much, either way."]}, "run_times": {"this_property": ["HSE06 single point with band energies (26 atoms, 32 k-points, bands at 2 k-points): 24 s on 16 vCPUs (AMD EPYC).", "r²SCAN single point with independent-particle optics (26 atoms, 50 k-points, 180 bands, k·p interpolation between the k-points): 80 s on 4 vCPUs (Intel Xeon).", "r²SCAN single point with independent-particle optics (26 atoms, 50 k-points, 1 k-point for the optics, 57 empty bands): 20 s on 4 vCPUs (Intel Xeon).", "Together these used 13 vCPU-minutes."]}}